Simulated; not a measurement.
{"formula": "Cs2TiS3", "space_group": "Cmcm", "property": "spin–orbit splittings at the band edges", "method": {"name": "r²SCAN with spin–orbit coupling", "program": "dft", "known_error": "In our tests on 11 semiconductors with no atom heavier than tellurium, r²SCAN's split-off energies were typically 5% under the measured ones (in Carrier and Wei, arXiv:cond-mat/0403409), while its gaps are usually too narrow, and its spin splittings have had only one test against measurement (Sakano et al., arXiv:1205.3005)."}, "notes": ["The bands, and so the gap, were made self-consistent with spin–orbit coupling, with no atom moved.", "The crystal has an inversion, which with time reversal keeps every level twofold, so no band's spins are split.", "Coordinates of k are in the reciprocal axes of the conventional cell.", "The remaining notes are on the crystal's structure and ground state.", "The gap in r²SCAN+rVV10 is typically 20 to 30% too narrow, by our tests."], "values": {"r²SCAN_gap_without_the_coupling_eV": 1.55, "r²SCAN_gap_with_the_coupling_eV": 1.55, "valence_top_at": "zone-boundary point k = (1, 0, 0)", "conduction_bottom_at": "zone-boundary point k = (1, 0, 0)", "valence_spin_splitting_meV": 0, "valence_spin_splitting_coefficient_α_eV_Å": 0, "conduction_spin_splitting_meV": 0, "conduction_spin_splitting_coefficient_α_eV_Å": 0}, "structure": {"cell": {"a": 12.481, "b": 9.032, "c": 6.523}, "sites": [["Cs", "8g", 0.1552, 0.1609, 0.25], ["Ti", "4c", 0, 0.5786, 0.25], ["S", "4c", 0, 0.8254, 0.25], ["S", "8e", 0.3712, 0, 0]], "relaxed_in": "r²SCAN+rVV10", "starting_structure": "a calculated one from the Materials Project"}, "ground_state": {"method": "r²SCAN+rVV10", "program": "dft", "energy_above_hull_meV_per_atom": 0, "magnetic_order": "none"}, "notes_on_the_results": {"notes": ["Without the coupling, neither edge is a threefold level that lies clear of the other bands, so no split-off energy is given."]}, "run_times": {"this_property": ["r²SCAN single point, 2 runs (12 atoms): 8 s (36 k-points) and 12 s (96 k-points) on 4 vCPUs (Intel Xeon).", "r²SCAN single point with band energies (12 atoms, 36 k-points, bands at 51 k-points): 9 s on 16 vCPUs (Intel Xeon).", "r²SCAN single point with band energies (12 atoms, 36 k-points, bands at 4 k-points): 11 s on 4 vCPUs (Intel Xeon).", "r²SCAN+SOC single point with band energies (12 atoms, 36 k-points, with a search for the band edges over many further k-points): 23 s on 16 vCPUs (Intel Xeon).", "Together these used 11 vCPU-minutes."]}}